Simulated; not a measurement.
{"formula": "RuBi4I2", "space_group": "I4/m", "property": "large polarons", "method": {"name": "r²SCAN+rVV10, by Fröhlich's model and Feynman's solution of it, from the band masses, the Born charges and the vibrations at Γ, with the response to a field in r²SCAN", "program": "dft", "known_error": "In our tests on six simple semiconductors and halides, the electrons' coupling lay within 20% of the value that follows from measurements in five (listed by Devreese, arXiv:cond-mat/0004497) and was half of it in CuCl (whose measured phonon we took from memory), and holes, edges of d or f bands and compounds of Pb, Bi or Po weren't tested."}, "notes": ["Spin–orbit coupling is left out. Where an edge is made of the levels of Bi or I, other than s levels, it can change that carrier's mass severalfold, and the other values change with the mass.", "Masses are in electron masses, at the polar phonons' energy from each band edge, and α is the Fröhlich coupling. The model leaves out short-range forces, which can trap a carrier whatever its α.", "Here k is in the reciprocal vectors of the cell that is given."], "caution": "Some of these results are doubtful; see the notes after them.", "structure": {"cell": {"a": 11.89, "c": 6.785}, "sites": [["Ru", "4e", 0, 0, 0.2098], ["Bi", "8h", 0.0923, 0.177, 0], ["Bi", "8h", 0.3334, 0.4349, 0], ["I", "8h", 0.1066, 0.6446, 0]], "relaxed_in": "r²SCAN+rVV10", "starting_structure": "a calculated one from the Materials Project"}, "values": {"electron_frohlich_coupling": null, "electron_polaron_binding_meV": null, "electron_polaron_mass_m_e": null, "hole_frohlich_coupling": null, "hole_polaron_binding_meV": null, "hole_polaron_mass_m_e": null, "mean_longitudinal_polar_phonon_meV": null}, "ground_state": {"method": "r²SCAN+rVV10", "program": "dft", "energy_above_hull_meV_per_atom": 0, "magnetic_order": "none"}, "notes_on_the_results": {"notes": ["A polar vibration is so soft that the coupling depends on small errors in the forces. The lowest polar one lies at 36 cm⁻¹, and its kinetic energy is 79% I and 20% Bi. Adding (2.5 meV)² to the square of each vibration's energy changes the coupling by more than our limit of 8%.", "ε∞ is 11.44 and ε₀ is 19.3, and 1/ε∞ − 1/ε₀, as a mean over directions, is 0.0354. The longitudinal polar modes that screen most lie between 5 and 26 meV. One mean stands for them only roughly. Of all this, only ε∞ counts as a value.", "Electrons, at a point near k = (0.17, 0.17, 0): the conductivity mass is 0.74, and α uses ⟨√m⟩² = 0.93. Summed over the polar modes, α is 1.13, and with a mean phonon of 13 meV the length √(ħ/2mω) is 17.7 Å. The polaron is bound by 15.1 meV, and its mass is 0.95. With the band's anisotropy, the coupling is taken to add to the polaron's mass as α = 1.40 would in a round band. By direction and band, the masses run from about 0.47 to 5.9 or more, so one mass stands for them only roughly. None of these numbers for the electrons counts as a value, since they rest on that soft vibration.", "Holes, at the zone-boundary point k = (1, 0, 0): the conductivity mass is 2.8, and α uses ⟨√m⟩² = 6.9. Summed over the polar modes, α is 3.04, and with a mean phonon of 13 meV the length √(ħ/2mω) is 6.5 Å. The polaron is bound by 40.8 meV, and its mass is 16. With the band's anisotropy, the coupling is taken to add to the polaron's mass as α = 5.66 would in a round band. By direction and band, the masses run from about 1.0 to 42 or more, so one mass stands for them only roughly. The polaron's mass is unsure, since at so strong a coupling it rises steeply with any error in α, and the carrier may trap itself. None of these numbers for the holes counts as a value, since they rest on that soft vibration.", "With so narrow a calculated gap, ε∞ and a light band's mass can be far off, and the polarons' values with them.", "The remaining notes are on the crystal's structure and ground state.", "Spin–orbit coupling narrows the gap in r²SCAN+rVV10 little, if at all. In our tests on such compounds of Pb, Bi or Po, that gap was typically 20 to 30% narrower than HSE06's, which may itself be too wide."]}, "run_times": {"this_property": ["r²SCAN+rVV10 finite-difference Γ-point phonons with their ground state (14 atoms, 96 k-points): 3.9 min on 16 vCPUs (Intel Xeon).", "r²SCAN DFPT permittivity and Born charges with their ground state (14 atoms, 96 k-points, further k-points of its own for the field's response): 69 s on 16 vCPUs (AMD EPYC).", "r²SCAN+rVV10 single point with band energies, 2 runs (14 atoms, 45 k-points): 12 s (bands at 49 k-points) and 34 s (bands at 197 k-points) on 16 vCPUs (AMD EPYC).", "r²SCAN+rVV10 single point with band energies (14 atoms, 45 k-points, bands at 1 k-point): 20 s on 4 vCPUs (Intel Xeon).", "Together these used 95 vCPU-minutes."]}}